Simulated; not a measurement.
{"formula": "GaAlN2", "space_group": "P3m1", "property": "band gap's change with temperature", "method": {"name": "the non-adiabatic theory of Allen, Heine and Cardona, with r²SCAN's electrons and harmonic phonons from displaced atoms in a supercell, and a learned potential's thermal expansion", "program": "VASP 6.6.1, with our DFT code for the Born charges, the electronic permittivity and the expansion's effect on the gap; UPET 0.3.1 for the learned potentials; phonopy 4.13.0 to test the phonons; and our own scripts for the force constants, the longest polar waves, Fröhlich's estimate and the expansion", "known_error": "In our tests on tetrahedral group IV, III–V and II–VI semiconductors, 12 slopes near 300 K were typically 12% off measurement, mostly too gentle, and 15 zero-point shifts 40% off (most against the values in Miglio et al., arXiv:2011.12765), mostly too large in size, but other crystals may err far more: in LiH the method missed nearly all of the gap's measured fall from 0 to 300 K."}, "notes": ["Each shift, and each change of the cell, is from the static crystal, whose atoms are at rest. A band edge's shift is positive upward in energy. The edges' wave vectors are the ground state's, and a real or warm crystal may order its valleys otherwise. Excitons, spin–orbit coupling and the phonons' anharmonicity are left out.", "The thermal expansion is by the quasi-harmonic approximation to first order, in the learned potential PET-OMAD, on a structure that the potential relaxed and DFT didn't. Its strains are put on the cell that is given, and DFT gives their effect on the gap.", "Such potentials' expansions are typically 10 to 20% off measurement, and sometimes far more, and they often err on which axis expands more.", "The phonons were calculated in one supercell, of 72 atoms and with one wave vector for its electrons, and interpolated to a mesh of 36×36×22, with a correction for longer polar waves.", "A broadening of the levels by 20 meV leaves the polar phonons' part of the slope unsure by about 20%, and usually too steep.", "The interpolation has the atoms' dipoles but not their quadrupoles, which overstates the piezoelectric coupling to sound, and can steepen the gap's fall by a few hundredths of a meV/K.", "Fröhlich's binding, αħω, is what the field of the polar phonons alone would give a carrier at its band edge, and is only for comparison. Its mass is the square of the mean of √m over directions and over the edge's bands, a polar phonon's energy from the edge.", "The gap at 300 K is the ground state's gap plus the shift, so it has that gap's error.", "The remaining notes are on the crystal's structure and ground state.", "The gap in r²SCAN is typically 20 to 30% too narrow, by our tests."], "structure": {"cell": {"a": 3.143, "c": 5.093}, "sites": [["Ga", "1a", 0, 0, 0], ["Al", "1b", "1/3", "2/3", 0.498], ["N", "1a", 0, 0, 0.3851], ["N", "1b", "1/3", "2/3", 0.8698]], "relaxed_in": "r²SCAN", "starting_structure": "a calculated one from the Materials Project"}, "values": {"slope_at_300_K_meV_per_K": -0.46, "zero_point_shift_meV": -329, "shift_at_300_K_meV": -401, "change_from_0_to_300_K_meV": -72, "band_gap_at_300_K_in_r²SCAN_eV": 2.99, "by_vibrations_at_a_fixed_lattice": {"slope_at_300_K_meV_per_K": -0.37, "zero_point_shift_meV": -267, "shift_at_300_K_meV": -328}, "by_thermal_expansion": {"slope_at_300_K_meV_per_K": -0.09, "zero_point_shift_meV": -63, "shift_at_300_K_meV": -74}, "valence_edge_at_a_fixed_lattice": {"at": "Γ", "slope_at_300_K_meV_per_K": 0.18, "zero_point_shift_meV": 146, "shift_at_300_K_meV": 178}, "conduction_edge_at_a_fixed_lattice": {"at": "Γ", "slope_at_300_K_meV_per_K": -0.19, "zero_point_shift_meV": -120, "shift_at_300_K_meV": -150}, "frohlich_coupling": {"hole": 1.4, "electron": 0.56}, "frohlich_binding_meV": {"hole": 140, "electron": 57}, "frohlich_mass_m_e": {"hole": 1.5, "electron": 0.25}, "mean_electronic_permittivity": 4.8, "mean_static_permittivity": 8.9, "mean_polar_phonon_meV": 101, "mean_phonon_meV": 59, "rms_displacement_along_one_axis_pm": {"N": {"0 K": 4.8, "300 K": 6.0}, "Al": {"0 K": 4.2, "300 K": 5.7}, "Ga": {"0 K": 3.5, "300 K": 5.7}}, "volume_change_in_a_learned_potential_percent": {"0 K": 0.8, "300 K": 0.92}, "axes_change_at_300_K_in_a_learned_potential_percent": {"a": 0.27, "c": 0.38}}, "measured": ["Measured on Al0.5Ga0.5N (alloy, P63mc): electronic permittivity 4.4 (film, in the basal plane, infrared ellipsometry)."], "ground_state": {"method": "r²SCAN", "program": "our DFT code", "energy_above_hull_meV_per_atom": 8, "band_gap_eV": 3.39, "magnetic_order": "none"}, "notes_on_the_results": {"notes": ["A second learned potential, PET-MAD, gives its own expansion, likewise of a structure that it relaxed, which moves the gap by −57 meV at 0 K and −66 meV at 300 K, with a slope of −0.080 meV/K.", "Halving that mesh moves the shifts at 0 and 300 K by 5 and 2 meV, and the slope by 0.00 meV/K.", "In VASP's runs for the vibrations, the gap between the wave vectors of the ground state's edges is 3.39 eV before any shift."]}, "run_times": {"this_property": ["Our DFT code, r²SCAN single point, 8 runs (4 atoms): from 5 s (243 k-points) to 8 s (972 k-points) on 4 vCPUs (AMD EPYC), summing to 57 s.", "Our DFT code, r²SCAN DFPT permittivity and Born charges with their ground state (4 atoms, 243 k-points, further k-points of its own for the field's response): 9 s on 4 vCPUs (Intel Xeon 6975P-C).", "The learned potential PET-OMAD, relaxation, and quasi-harmonic phonons in supercells (4-atom unit cell): 59 s on 4 vCPUs (AMD EPYC).", "Our DFT code, r²SCAN single point with band energies, 7 runs (4 atoms, 243 k-points, bands at 68 k-points): 5 to 7 s each on 4 vCPUs (AMD EPYC), summing to 42 s.", "The learned potential PET-MAD, relaxation, and quasi-harmonic phonons in supercells (4-atom unit cell): 72 s on 4 vCPUs (Intel Xeon)."]}}